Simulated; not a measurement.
{"formula": "La2Pd4SnGe3", "space_group": "P-4m2", "property": "plasma frequency and Fermi velocity", "method": {"name": "r²SCAN", "program": "The DFT code and BoltzTraP2 26.3.1", "known_error": "In our tests on 28 metals, its plasma frequencies missed the measured ones by 13% in the median and were mostly too high, most of all in the magnets Fe and FeSn, at 1.7 and 2.6 times the measured."}, "notes": ["BoltzTraP2 interpolated the bands from 1650 irreducible k-points. The sums over the Fermi surface are at 300 K, without spin–orbit coupling. The plasma frequency is Drude's, unscreened. All electrons are taken to have one mean free path λ, which isn't calculated. Correlations that make electrons heavier are left out."], "structure": {"cell": {"a": 4.401, "c": 10.464}, "sites": [["La", "2g", 0, 0.5, 0.2412], ["Pd", "1a", 0, 0, 0], ["Pd", "1b", 0.5, 0.5, 0], ["Pd", "2g", 0, 0.5, 0.6405], ["Sn", "1c", 0.5, 0.5, 0.5], ["Ge", "1d", 0, 0, 0.5], ["Ge", "2g", 0, 0.5, 0.8773]], "relaxed_in": "r²SCAN", "starting_structure": "a calculated one from the Alexandria database"}, "values": {"plasma_frequency_eV": 4.66, "rms_fermi_velocity_1e5_m_per_s": 5.28, "resistivity_times_mean_free_path_1e-16_ohm_m2": 12.9, "lowest_plasma_frequency_eV": 3.33, "highest_plasma_frequency_eV": 5.2, "resistivity_times_mean_free_path_along_best_axis_1e-16_ohm_m2": 10.5, "resistivity_times_mean_free_path_along_worst_axis_1e-16_ohm_m2": 23.1}, "ground_state": {"method": "r²SCAN", "program": "dft", "energy_above_hull_meV_per_atom": 15, "magnetic_order": "none"}, "notes_on_the_results": {"notes": ["The plasma frequency is 5.20 eV in the ab plane and 3.33 along c, with a root mean square of 4.66. On their own k-mesh, these sums have 0.60 states per eV and atom at the Fermi level.", "The resistivity times λ is 10.5 × 10⁻¹⁶ Ω m² in the ab plane and 23.1 along c, with a harmonic mean of 12.9."]}, "run_times": {"this_property": ["r²SCAN single point with band energies (10 atoms, 256 k-points, bands at 50 k-points): 33 s on 4 vCPUs (AMD EPYC).", "r²SCAN single point with band energies, 9 runs (10 atoms, 256 k-points): from 15 s (bands at 115 k-points) to 41 s (bands at 825 k-points) on 16 vCPUs (AMD EPYC), summing to 4.6 min.", "BoltzTraP2, band interpolation and Boltzmann transport, 5 runs (10 atoms, 7 bands): from 4 s (50 irreducible k-points) to 19 s (1,650 irreducible k-points) on 4 vCPUs (AMD EPYC), summing to 38 s.", "Together these used 79 vCPU-minutes."]}}